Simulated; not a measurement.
{"formula": "K2ThSnTe4", "space_group": "P2/m", "property": "band gap", "method": {"name": "HSE06, without phonons or spin–orbit coupling, but for the values that name the coupling", "program": "dft", "known_error": "In our tests on 150 semiconductors to which it gave 1 to 4 eV, HSE06 missed the measured gap by 0.3 eV on average, and was up to about 1 eV too narrow in ionic ones."}, "notes": ["The change that spin–orbit coupling makes to the gap is from HSE06 made self-consistent with it.", "In our tests on 16 gaps under 4 eV, HSE06 with the coupling was 0.2 eV narrower than measured on average, and it can be 1 eV narrower in an ionic crystal.", "Coordinates of k are in the reciprocal axes of the conventional cell."], "values": {"band_gap_eV": 1.33, "gap_type": "indirect", "valence_top_at": "zone-boundary point k = (0.5, 0, 0)", "conduction_bottom_at": "Γ", "least_direct_gap_eV": 1.5, "least_direct_gap_at": "zone-boundary point k = (0.5, 0, −0.5)", "band_gap_with_spin_orbit_eV": 1.27, "least_direct_gap_with_spin_orbit_eV": 1.44}, "structure": {"cell": {"a": 8.037, "b": 4.601, "c": 8.405, "beta": 107.85}, "sites": [["K", "1a", 0, 0, 0], ["K", "1e", 0.5, 0.5, 0], ["Th", "1f", 0, 0.5, 0.5], ["Sn", "1g", 0.5, 0, 0.5], ["Te", "2m", 0.2347, 0, 0.7147], ["Te", "2n", 0.2542, 0.5, 0.2864]], "relaxed_in": "r²SCAN+rVV10", "starting_structure": "a calculated one from the Alexandria database"}, "ground_state": {"method": "r²SCAN+rVV10", "program": "dft", "energy_above_hull_meV_per_atom": 12, "band_gap_eV": 1.12, "band_gap_with_spin_orbit_eV": 1.06, "magnetic_order": "none"}, "run_times": {"this_property": ["HSE06 single point with band energies, 2 runs (8 atoms): 13 s (12 k-points, bands at 2 k-points) and 27 s (54 k-points, bands at 8 k-points) on 16 vCPUs (Intel Xeon).", "HSE06+SOC single point with band energies (8 atoms, 12 k-points, bands at 2 k-points): 55 s on 16 vCPUs (Intel Xeon).", "Together these used 25 vCPU-minutes."]}}